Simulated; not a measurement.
{"material": "amorphous SiO₂/largely crystalline HfO₂ with an oxide layer of 75% Tm and 25% In", "family": "dipole layers between amorphous silica and largely crystalline hafnia", "design": {"dopant": "Tm", "codopant": "In", "share": 25}, "added_cations_1e14_per_cm2": {"In": 1.81, "Tm": 5.44}, "method": "Learned potentials made this structure. NEP89 quenched the two films, and PET-MAD relaxed them, and then, with every mass set to 25 u, melted the middle of the stack at 5000 K, held it at 3200 K for 4.5 ps, cooled it to 1400 K in 9 ps and then to 100 K, and relaxed it. r²SCAN in our DFT code at 500 eV (PAW, Γ point, dipole correction) then relaxed it for up to 12 steps, towards 0.12 eV/Å. Atoms tagged 0 stayed where the potentials put them, and those tagged 2 moved as one body. The undoped stacks' and crystalline oxides' values were calculated beforehand in our DFT code, with the same PAW files. A threshold shift is the vacuum step of a blank, which is the same stack with a layer of HfO₂, less this stack's. The learned potential is poor for open 4f shells, so it melted Lu in place of Tm, and only the DFT relaxation tells the two apart. There Tm is trivalent, with its 4f electrons held in the core, so their levels are left out of the gap.", "check_against_measurements": "This method missed its check: for six elements, differences between mean shifts were 0.32 V off, where 0.25 was allowed and predicting no change gives 0.44. That supports a large change's direction, and not its size. The other quantities are unchecked. No measured shift was compared for In. No measured shift was compared for Tm.", "limits": "There is no silicon channel, gate metal or fixed charge, and the layer was put at the interface by hand. The potentials have no explicit long-range electrostatics. PET-MAD's energies favour large dipoles more than r²SCAN's do, so it probably exaggerates differences between layers. The slab's free faces can set its gap. The melt's height is fixed by an assumed volume for each oxide, which the added thickness mostly repeats.", "note": "This is one small glass. Its step scatters from glass to glass by 0.6 to 1.2 V, depending on the layer, so only the mean of many is a prediction. A state's shares are as our DFT code divides it among the atoms, and another division would give other shares.", "caution": "Some of these results are doubtful; see the notes after them.", "zero_of_the_shifts": "The blank only adds HfO₂ to HfO₂, which should shift nothing, yet its vacuum step lies 0.26 ± 0.05 V from that of the stack with no layer, for an unknown cause. So the zero of these shifts is unsure by about that much, and those from the blank were mostly more negative than the measured ones. This layer's mean shift is negative from the blank and positive from the stack with no layer, so the calculation doesn't show which way it moves a threshold.", "threshold_shift_of_all_cells_V": {"mean": -0.171, "standard_error": 0.075, "cells": 128, "mean_from_the_stack_with_no_layer": 0.094}, "r2SCAN": {"vacuum_step_hafnia_less_silica_eV": -1.841, "slab_gap_eV": 4.05, "highest_filled_state_shares": {"O": 0.94, "Si": 0.01, "Hf": 0.02, "Tm": 0.01, "In": 0.02}, "lowest_empty_state_shares": {"O": 0.56, "Si": 0.04, "Hf": 0.05, "Tm": 0.05, "In": 0.3}, "threshold_shift_V": -0.545, "largest_force_left_eV_per_angstrom": 0.074, "dopants": {"In": {"effective_coordination_number": 5.2, "oxygen_bond_angstrom": 2.174, "share_of_its_oxygens_on_Si": 0.6, "share_of_its_oxygens_on_Hf": 0.4}, "Tm": {"effective_coordination_number": 5.15, "oxygen_bond_angstrom": 2.219, "share_of_its_oxygens_on_Si": 0.62, "share_of_its_oxygens_on_Hf": 0.46}}, "Si_O_Si_bridges": 40, "oxygens_on_one_Si": 16, "O_O_bonds": 0}, "structure_from_the_learned_potentials": {"cell_angstrom": [10.5, 10.5, 29.0], "elements": "O Si Si Si O O O Si O O O Si Si O Si O Si Si Si O Si O O Si O O O Si Si O O O O O Si O O Si O O Si O O O O Si O O Si O O O O Si O Si O O O Si Si O O Si O O O O O O O O Hf O O Hf O O O O Hf O O Hf Hf O Hf O O O Hf O Hf O O O O O Hf O Hf O O O Hf O O Hf O O Hf Hf O O Hf O O O O Hf Hf O O O O Hf O Hf O O Hf O O O Hf O O O Hf O Hf O O Hf Tm Tm O O Tm O O In O Tm In Tm O Tm O O O O O O", "tags": "11100011111001000110111001011001110001011000001100101011000001110010000121212211121221122211111221212111221211112122221122111122221211222222112111111111111111111111", "positions_angstrom": [[4.587, 4.58, 12.095], [3.91, 3.409, 12.998], [6.665, 6.936, 9.078], [1.159, 3.825, 5.879], [6.919, 7.622, 5.895], [6.469, 1.469, 6.116], [9.992, 4.517, 9.95], [8.956, 5.58, 10.692], [0.842, 7.766, 13.164], [9.768, 9.463, 12.161], [6.163, 9.456, 9.824], [8.874, 3.632, 6.204], [10.361, 4.846, 8.38], [4.989, 0.077, 13.694], [3.841, 4.795, 5.683], [1.033, 4.197, 7.466], [7.846, 0.888, 6.793], [7.011, 0.407, 9.779], [4.715, 10.255, 9.75], [4.77, 3.497, 5.284], [4.372, 5.506, 10.737], [3.709, 1.948, 12.263], [4.348, 8.59, 16.616], [8.081, 8.376, 6.778], [1.217, 0.791, 8.116], [5.65, 6.498, 10.338], [1.856, 8.238, 7.296], [2.955, 7.758, 16.48], [0.72, 10.333, 9.334], [8.982, 2.022, 6.498], [10.392, 9.069, 8.748], [2.483, 3.815, 13.694], [3.165, 6.525, 10.989], [1.746, 8.569, 15.712], [2.26, 1.358, 7.013], [3.602, 4.779, 7.282], [3.718, 9.927, 8.506], [8.604, 4.731, 13.551], [2.317, 4.683, 5.09], [10.185, 1.277, 12.879], [3.854, 0.368, 12.629], [7.567, 8.204, 8.338], [1.594, 2.268, 5.864], [10.159, 4.002, 5.253], [4.715, 6.122, 5.361], [6.066, 3.047, 6.167], [7.941, 0.632, 11.102], [5.532, 1.198, 9.76], [0.318, 7.854, 7.772], [0.245, 6.421, 8.546], [10.302, 0.81, 10.246], [8.157, 9.908, 6.237], [4.086, 9.983, 11.224], [4.162, 3.597, 8.224], [8.202, 4.928, 11.976], [9.805, 7.854, 12.549], [7.372, 3.883, 5.643], [3.384, 2.216, 7.825], [7.768, 0.681, 8.379], [3.17, 9.232, 7.13], [5.41, 7.195, 6.371], [4.1, 4.255, 9.685], [7.922, 6.01, 9.537], [9.512, 0.501, 11.613], [5.585, 6.609, 7.886], [2.811, 0.039, 6.236], [1.745, 9.577, 10.275], [9.612, 7.793, 6.651], [8.996, 4.578, 7.527], [4.389, 8.449, 6.439], [5.712, 3.369, 7.739], [8.736, 7.62, 13.691], [4.19, 0.032, 23.481], [9.704, 9.641, 15.755], [5.662, 0.033, 22.096], [5.888, 8.593, 18.328], [2.897, 8.789, 23.853], [8.182, 7.031, 21.902], [1.658, 1.81, 20.297], [2.149, 7.617, 17.937], [2.665, 0.067, 19.697], [8.185, 3.532, 21.903], [9.15, 9.941, 18.259], [4.19, 3.532, 23.484], [6.774, 5.285, 22.387], [7.306, 6.892, 18.005], [5.543, 2.053, 18.498], [5.657, 7.033, 22.094], [0.091, 1.782, 23.904], [0.09, 8.783, 23.906], [0.912, 1.931, 17.036], [1.451, 0.098, 17.978], [8.428, 3.452, 19.822], [4.472, 1.76, 16.845], [2.218, 5.362, 20.131], [2.937, 0.033, 21.895], [5.338, 8.781, 23.909], [6.99, 5.259, 20.236], [9.442, 3.532, 23.484], [4.782, 6.802, 18.824], [1.524, 5.287, 22.382], [6.615, 0.236, 18.277], [1.809, 8.796, 20.317], [4.833, 3.234, 14.333], [1.527, 1.784, 22.381], [0.406, 7.035, 22.091], [7.138, 8.718, 20.067], [6.777, 1.782, 22.389], [6.913, 1.391, 15.688], [4.069, 1.546, 19.695], [8.317, 0.303, 16.604], [8.555, 6.792, 19.763], [5.662, 3.533, 22.097], [4.678, 3.92, 19.113], [1.526, 8.785, 22.379], [0.411, 0.034, 22.09], [0.088, 5.284, 23.906], [5.335, 5.284, 23.91], [10.034, 7.055, 16.425], [2.839, 3.417, 19.761], [9.44, 7.033, 23.483], [8.188, 0.026, 21.903], [10.072, 7.783, 19.128], [9.481, 1.9, 16.892], [6.872, 1.82, 20.289], [8.132, 0.217, 19.816], [2.935, 3.535, 21.9], [9.445, 0.03, 23.483], [8.148, 5.285, 23.857], [8.151, 1.785, 23.858], [0.244, 8.709, 17.517], [2.895, 5.288, 23.853], [9.398, 1.747, 19.748], [2.277, 3.192, 17.865], [6.775, 8.783, 22.387], [2.93, 7.042, 21.897], [0.409, 3.535, 22.091], [2.898, 1.785, 23.852], [4.187, 7.034, 23.482], [5.338, 1.782, 23.909], [3.003, 7.228, 19.754], [7.633, 5.424, 14.696], [8.148, 8.782, 23.86], [6.007, 5.225, 18.35], [2.418, 8.32, 11.663], [8.09, 7.374, 15.655], [10.213, 5.03, 13.621], [7.167, 3.437, 18.203], [3.396, 3.929, 15.949], [6.894, 9.099, 16.376], [1.316, 1.32, 15.203], [0.418, 2.964, 14.014], [1.001, 3.943, 15.83], [0.736, 9.989, 14.219], [6.73, 3.432, 15.24], [0.871, 6.077, 15.104], [2.516, 10.063, 13.089], [5.202, 0.078, 15.709], [5.462, 4.633, 16.515], [4.214, 9.212, 19.342], [2.958, 6.228, 15.855], [8.498, 3.179, 14.036], [9.714, 6.928, 11.231], [9.518, 5.066, 19.612]]}, "structure_after_r2SCAN": {"cell_angstrom": [10.5, 10.5, 29.0], "elements": "O Si Si Si O O O Si O O O Si Si O Si O Si Si Si O Si O O Si O O O Si Si O O O O O Si O O Si O O Si O O O O Si O O Si O O O O Si O Si O O O Si Si O O Si O O O O O O O O Hf O O Hf O O O O Hf O O Hf Hf O Hf O O O Hf O Hf O O O O O Hf O Hf O O O Hf O O Hf O O Hf Hf O O Hf O O O O Hf Hf O O O O Hf O Hf O O Hf O O O Hf O O O Hf O Hf O O Hf Tm Tm O O Tm O O In O Tm In Tm O Tm O O O O O O", "tags": "11100011111001000110111001011001110001011000001100101011000001110010000121212211121221122211111221212111221211112122221122111122221211222222112111111111111111111111", "positions_angstrom": [[4.538, 4.666, 12.073], [3.807, 3.481, 12.908], [6.668, 6.932, 9.054], [1.159, 3.825, 5.879], [6.919, 7.622, 5.895], [6.469, 1.469, 6.116], [9.986, 4.529, 9.954], [8.906, 5.59, 10.633], [0.753, 7.819, 13.072], [9.686, 9.536, 12.094], [6.149, 9.504, 9.818], [8.874, 3.632, 6.204], [10.361, 4.846, 8.38], [4.943, 0.21, 13.585], [3.841, 4.795, 5.683], [1.033, 4.197, 7.466], [7.846, 0.888, 6.793], [6.967, 0.466, 9.754], [4.704, 10.293, 9.73], [4.77, 3.497, 5.284], [4.373, 5.559, 10.691], [3.596, 2.031, 12.148], [4.143, 8.721, 16.488], [8.081, 8.376, 6.778], [1.217, 0.791, 8.116], [5.668, 6.544, 10.338], [1.856, 8.238, 7.296], [2.755, 7.887, 16.354], [0.681, 10.358, 9.323], [8.982, 2.022, 6.498], [10.392, 9.069, 8.748], [2.369, 3.906, 13.568], [3.156, 6.58, 10.892], [1.55, 8.703, 15.597], [2.26, 1.358, 7.013], [3.602, 4.779, 7.282], [3.718, 9.927, 8.506], [8.456, 4.792, 13.458], [2.317, 4.683, 5.09], [10.103, 1.362, 12.797], [3.774, 0.463, 12.552], [7.567, 8.204, 8.338], [1.594, 2.268, 5.864], [10.159, 4.002, 5.253], [4.715, 6.122, 5.361], [6.066, 3.047, 6.167], [7.861, 0.734, 11.086], [5.491, 1.248, 9.711], [0.318, 7.854, 7.772], [0.245, 6.421, 8.546], [10.219, 0.843, 10.172], [8.157, 9.908, 6.237], [4.043, 10.043, 11.188], [4.162, 3.597, 8.224], [8.074, 4.976, 11.882], [9.723, 7.918, 12.448], [7.372, 3.883, 5.643], [3.384, 2.216, 7.825], [7.768, 0.681, 8.379], [3.17, 9.232, 7.13], [5.41, 7.195, 6.371], [4.115, 4.278, 9.675], [7.899, 5.962, 9.442], [9.43, 0.576, 11.544], [5.585, 6.609, 7.886], [2.811, 0.039, 6.236], [1.698, 9.654, 10.305], [9.612, 7.793, 6.651], [8.996, 4.578, 7.527], [4.389, 8.449, 6.439], [5.712, 3.369, 7.739], [8.668, 7.679, 13.6], [3.996, 0.179, 23.338], [9.51, 9.746, 15.618], [5.469, 0.18, 21.953], [5.688, 8.732, 18.188], [2.704, 8.936, 23.71], [7.989, 7.178, 21.759], [1.458, 1.951, 20.155], [1.949, 7.746, 17.808], [2.471, 0.21, 19.556], [7.992, 3.679, 21.76], [8.956, 10.075, 18.133], [3.997, 3.68, 23.341], [6.581, 5.432, 22.245], [7.11, 7.034, 17.861], [5.351, 2.202, 18.383], [5.464, 7.18, 21.951], [-0.102, 1.929, 23.761], [-0.103, 8.931, 23.764], [0.734, 2.07, 16.897], [1.262, 0.226, 17.842], [8.216, 3.607, 19.672], [4.267, 1.938, 16.735], [2.014, 5.508, 19.998], [2.743, 0.18, 21.752], [5.144, 8.928, 23.766], [6.786, 5.394, 20.092], [9.248, 3.679, 23.341], [4.578, 6.946, 18.704], [1.33, 5.434, 22.239], [6.415, 0.379, 18.151], [1.611, 8.944, 20.175], [4.685, 3.267, 14.26], [1.334, 1.931, 22.238], [0.213, 7.183, 21.948], [6.936, 8.86, 19.937], [6.584, 1.93, 22.246], [6.721, 1.519, 15.611], [3.871, 1.701, 19.574], [8.148, 0.429, 16.472], [8.349, 6.939, 19.619], [5.468, 3.68, 21.954], [4.474, 4.071, 18.961], [1.333, 8.932, 22.237], [0.218, 0.181, 21.948], [-0.105, 5.431, 23.764], [5.142, 5.431, 23.767], [9.845, 7.184, 16.327], [2.644, 3.557, 19.622], [9.246, 7.18, 23.341], [7.995, 0.174, 21.76], [9.873, 7.927, 19.018], [9.307, 2.021, 16.748], [6.67, 1.978, 20.152], [7.926, 0.364, 19.676], [2.741, 3.682, 21.757], [9.251, 0.177, 23.34], [7.955, 5.432, 23.714], [7.958, 1.932, 23.716], [0.05, 8.851, 17.402], [2.701, 5.436, 23.71], [9.178, 1.9, 19.593], [2.081, 3.327, 17.744], [6.582, 8.93, 22.244], [2.737, 7.189, 21.755], [0.216, 3.682, 21.948], [2.705, 1.933, 23.71], [3.994, 7.182, 23.339], [5.145, 1.93, 23.767], [2.796, 7.367, 19.618], [7.507, 5.528, 14.596], [7.955, 8.929, 23.717], [5.799, 5.375, 18.202], [2.415, 8.36, 11.65], [7.906, 7.502, 15.54], [10.068, 5.096, 13.498], [6.963, 3.589, 18.044], [3.228, 4.022, 15.826], [6.69, 9.236, 16.256], [1.184, 1.428, 15.094], [0.334, 3.075, 13.872], [0.853, 4.055, 15.696], [0.588, 10.098, 14.1], [6.573, 3.554, 15.168], [0.672, 6.21, 14.987], [2.454, 10.156, 13.059], [5.01, 0.225, 15.613], [5.269, 4.812, 16.368], [4.016, 9.368, 19.184], [2.768, 6.369, 15.72], [8.326, 3.251, 13.946], [9.61, 6.98, 11.145], [9.307, 5.215, 19.458]]}, "notes_on_the_results": {"known_limit": "Where our DFT code holds a lanthanide's 4f shell in the core, it uses pslibrary's PAW files with an added f projector. That projector was set by agreement with VASP, so a repeat in VASP isn't wholly independent. "}, "run_times": ["melt and quench of 2 cells with the learned potential PET-MAD, 64 runs (164 atoms): 2,062 to 6,628 s each on 4 vCPUs (AMD EPYC, Intel Xeon).", "r²SCAN relaxation in our DFT code, 128 runs (164 atoms): 166 to 1,168 s each on 16 vCPUs (AMD EPYC, Intel Xeon).", "HSE06 single point in our DFT code, 4 runs (164 atoms): 522 to 1,091 s each on 16 vCPUs (AMD EPYC, Intel Xeon)."]}